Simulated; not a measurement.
{"formula": "CsBi2", "space_group": "Fd-3m", "property": "sound speeds, the Debye temperature, and rough estimates of the thermal conductivity", "method": {"name": "Christoffel's equation for sound, starting from the crystal as relaxed in LDA", "program": "dft", "run_in": "LDA", "by_quantity": ["Debye temperature, longitudinal speed of sound, transverse speed of sound: LDA, from the elastic constants"], "in_general": "The elastic constants, from strained cells in the ground state's own method, give the speeds and the Debye temperature. Cahill's model gives the conductivity of a glass, and Slack's formula a rough one for the crystal, with no scattering calculated and the anharmonicity guessed from Poisson's ratio. In our test on 51 measured crystals, with r²SCAN's elastic constants, Slack's was typically off by a factor of 2.6, either way. The ground state's own program gives the stresses. Our own scripts fit the elastic constants to them, and apply the published formulas."}, "values": {"longitudinal_sound_speed_of_a_polycrystal_in_km/s": 2.45, "shear_sound_speed_of_a_polycrystal_in_km/s": 1.19, "Debye_mean_of_the_sound_speeds_in_km/s": 1.34, "highest_sound_speed_in_any_direction_in_km/s": 2.54, "lowest_sound_speed_in_any_direction_in_km/s": 1.11, "acoustic_impedance_of_a_polycrystal_in_MRayl": 20.9, "Debye_temperature_from_the_elastic_constants_in_K": 121, "least_lattice_thermal_conductivity_at_300_K_by_Cahill's_model_in_W/(m_K)": 0.24, "lattice_thermal_conductivity_at_300_K_by_Slack's_formula_in_W/(m_K)": null}, "structure": {"origin_choice": 2, "cell": {"a": 9.511}, "sites": [["Cs", "8a", 0.125, 0.125, 0.125], ["Bi", "16d", 0.5, 0.5, 0.5]], "relaxed_in": "LDA", "starting_structure": "a calculated one from the Materials Project"}, "notes_on_the_results": {"notes": ["Sound, from the elastic constants by the DFT code's LDA: in a polycrystal 2.45 km/s lengthwise and 1.19 in shear, from a bulk modulus of 35.1 GPa, a shear modulus of 12.1 GPa and a density of 8.50 g/cm³. Its acoustic impedance is 20.9 MRayl.", "The three waves' speeds in km/s are 2.54, 1.11 and 1.11 along a. Over all directions they range from 1.11 to 2.54.", "Debye temperature: 121 K, from a mean speed of 1.34 km/s, which is over the single crystal's directions and weights the slowest waves most.", "Cahill's model gives 0.24 W/(m K) at 300 K for the conductivity that its lattice would have as a glass, which is roughly the least that it could have.", "In LDA it is a metal, whose electrons carry and scatter heat, so Slack's estimate is left out."]}, "run_times": {"this_calculation": ["LDA relaxation in a fixed cell for the elastic constants, 2 runs (6 atoms, 10×10×10 k-mesh, 3 steps): 11 to 15 s each on 16 vCPUs (AMD EPYC)."]}}